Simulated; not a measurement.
{"formula": "ScSbSe3", "space_group": "R3m", "property": "point defect", "of": {"defect": "N on Se's site", "site": ["Se", "3a", 0, 0, 0.38]}, "method": {"name": "HSE06 supercell at one k-point, with the atoms held where r²SCAN+rVV10 left them after a search in PBEsol, and corrected for its size", "program": "VASP 6.6.1, with our DFT code for the band gap and the permittivities, and pydefect 0.10.1 for the correction"}, "notes": ["Only the nearest neighbours are listed, so longer bonds may be left out.", "A shallow level's depth isn't the hybrid's own, since the model takes its mass and permittivity from the study in r²SCAN.", "The remaining notes are on the crystal's structure and ground state.", "Without spin–orbit coupling, a narrow gap in r²SCAN+rVV10 of a compound of Sb, Te, Hg or Tl can be too wide as well as too narrow.", "With spin–orbit coupling a gap in r²SCAN+rVV10 is usually too narrow, so it needn't be nearer the real one than the gap without."], "caution": "Some of these results are doubtful; see the notes after them.", "values": {"host_band_gap_eV": 1.24, "stable_charges": [0, -1], "transition_levels": [{"charges": "0/-1", "above_valence_band_eV": 0.01, "below_conduction_band_eV": 1.23, "kind": "shallow acceptor"}]}, "structure": {"cell": {"a": 3.935, "c": 28.501}, "sites": [["Sc", "3a", 0, 0, 0], ["Sb", "3a", 0, 0, 0.2031], ["Se", "3a", 0, 0, 0.38], ["Se", "3a", 0, 0, 0.6077], ["Se", "3a", 0, 0, 0.8157]], "relaxed_in": "r²SCAN+rVV10", "starting_structure": "a calculated one, made by putting other elements into a structure from the Materials Project or the Crystallography Open Database and relaxing it with the learned potential PET-OMat"}, "ground_state": {"method": "r²SCAN+rVV10", "program": "our DFT code", "energy_above_hull_meV_per_atom": 41, "magnetic_order": "none"}, "notes_on_the_results": {"notes": ["Charges from +1 to −1 were calculated, in a supercell of 50 atoms whose images lie 10.4 Å apart. There, at one mean-value k-point, away from Γ, VASP relaxed twelve defect structures with PBEsol, and then, with r²SCAN+rVV10, the best at each charge that the defect held. A relaxation stops, often at its first step in the second functional, once it is predicted to gain under 4 meV more in the first or 8 meV in the second, and that gain is counted. One that runs out of steps may have up to 50 meV left. The size correction (after Kumagai and Oba) uses a static permittivity of 12 to 53 by axis. Of three sites it is on the one that is lowest at a charge of −1, by 0.48 and 0.87 eV in PBEsol. Its other charges were started only there, and on another site its levels may differ.", "VASP then ran HSE06 on two of the defect's structures and on the perfect cell, with the atoms held. Those are the states that were stable in r²SCAN or might become so, and the hybrid hasn't tested any other charge. The valence-band top is the perfect cell's highest level, moved by r²SCAN's step from its k-point to the true top, and the gap of 1.2 eV is HSE06's by our DFT code. These values leave out spin–orbit coupling, which narrows the ground state's gap by 0.26 eV.", "As the Fermi level rises through the gap, the defect's charge goes from 0 to −1. (0/−1) is shallow: no deeper state of its hole was found, and a hydrogen-like model with a calculated band mass of 0.77 free-electron masses binds it by roughly 0.01 eV. No positive state was found to be stable in the gap.", "Counting from the valence-band top, the study from r²SCAN+rVV10's energies, in the same gap, has (0/−1) shallow, about 0.01 eV from the valence-band top by a hydrogen-like model.", "At a charge of −1, it has 3 Sc at 2.01 Å, where Se had 3 Sc at 2.63 Å, and lies 0.8 Å off the site.", "In HSE06 some of the charge is in a band at a charge of 0, so that state is left out.", "These further numbers aren't settled. A state at a charge of 0 isn't counted, since some of the charge is in a band. If it is counted, then by HSE06's own states, at 0 and −1, (0/−1) lies 0.07 eV inside the valence band. The energy of so spread a hole depends on the cell. At its one k-point, the perfect crystal's highest filled level lies 0.26 eV below the valence-band top, and the hole gains up to 0.10 eV by exchange with itself.", "The remaining notes are on the crystal's structure and ground state.", "Another structure of this formula, one from Alexandria in space group P2_1/m, lies 14 meV per atom below the crystal."], "on_the_method": {"known_error": "Only two deep acceptors' levels were checked, which were 0.06 and 0.13 eV deeper than measured."}}, "run_times": {"this_property": ["Our DFT code, r²SCAN single point, 2 runs (5 atoms): 6 s (100 k-points) and 7 s (392 k-points) on 4 vCPUs (AMD EPYC).", "Our DFT code, r²SCAN single point with band energies, 4 runs (5 atoms, 100 k-points): from 7 s (bands at 60 k-points) to 9 s (bands at 19 k-points) on 4 vCPUs (AMD EPYC), summing to 31 s.", "Our DFT code, HSE06 single point with band energies (5 atoms, 121 k-points, bands at 3 k-points): 56 s on 16 vCPUs (AMD EPYC).", "Our DFT code, r²SCAN single point with band energies (5 atoms, 169 k-points, bands at 4 k-points): 7 s on 4 vCPUs (AMD EPYC).", "Our DFT code, r²SCAN DFPT Γ-point phonons, permittivity and Born charges with their ground state (5 atoms, 242 k-points, further k-points of its own for the field's response): 38 s on 16 vCPUs (AMD EPYC).", "pydefect, finite-size charge corrections, 12 runs: 2 to 3 s each on 4 vCPUs (Intel Xeon), summing to 25 s.", "Its runs, timed or not, include those on the perfect crystal, and the semilocal search for the defect's structures."]}}